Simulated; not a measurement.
{"material": "amorphous La₂Hf₂O₇", "nominal_atomic_percent": {"Hf": 18.18, "La": 18.18, "O": 63.64}, "how_its_cells_were_made": "The learned potential PET-MAD-S 1.6 cooled 6 melts of about 99 atoms (starting temperature 4400 to 4500 K) at 96 to 300 K/ps, with its pressure corrected to DFT's, to 45% of their starting temperature, and then to 300 K in a few ps. VASP, in r²SCAN+rVV10 without spin, then relaxed each glass's atoms and volume at 0 K. Springs kept the hot anions from pairing. So fast a quench leaves more disorder than a real glass has, and the composition may really crystallise or unmix.", "cell": "Number 5 of 6. One cell's values scatter about the glass's.", "atoms_in_the_cell": {"Hf": 18, "La": 18, "O": 63}, "structure": {"method": "A learned potential's quench, last relaxed in r²SCAN+rVV10 by our DFT code.", "cubic_cell_side_angstrom": 11.179, "positions_angstrom": {"Hf": [[3.0, 9.05, 10.95], [1.73, 2.87, 0.74], [10.54, 7.99, 0.29], [1.12, 7.48, 8.1], [4.92, 2.97, 0.94], [5.0, 4.03, 7.06], [5.33, 4.85, 4.21], [10.59, 0.64, 5.09], [3.04, 4.39, 9.57], [10.31, 10.32, 8.65], [8.08, 7.51, 9.08], [6.54, 4.69, 9.92], [10.68, 7.73, 4.39], [5.02, 11.06, 5.83], [2.02, 10.03, 6.09], [10.4, 1.14, 10.86], [8.03, 2.59, 0.92], [6.27, 8.25, 0.23]], "La": [[0.69, 3.17, 7.23], [8.43, 5.47, 6.22], [6.26, 0.08, 9.71], [4.81, 7.6, 7.95], [5.58, 8.0, 4.25], [8.26, 9.96, 2.38], [8.23, 5.98, 2.25], [8.57, 2.06, 7.86], [0.91, 10.41, 2.23], [7.32, 1.92, 4.25], [2.48, 6.28, 1.73], [2.41, 0.96, 9.06], [2.34, 5.96, 5.4], [10.41, 4.72, 10.2], [4.76, 11.11, 2.41], [2.65, 2.2, 4.26], [7.98, 9.61, 6.22], [10.79, 3.77, 3.35]], "O": [[3.87, 10.65, 10.1], [7.3, 7.21, 7.22], [8.44, 8.07, 11.15], [4.72, 5.23, 8.65], [3.54, 11.04, 7.18], [6.51, 9.03, 9.33], [1.87, 3.94, 2.47], [3.41, 2.58, 10.65], [6.31, 10.32, 4.04], [0.94, 9.65, 7.94], [9.78, 5.83, 4.16], [6.44, 1.65, 1.9], [10.64, 10.09, 10.71], [10.31, 8.75, 2.27], [7.77, 4.6, 0.4], [0.48, 1.3, 3.43], [10.87, 7.21, 9.56], [5.55, 4.07, 2.48], [4.03, 6.32, 3.58], [9.1, 2.64, 10.23], [1.13, 3.94, 5.16], [9.71, 2.42, 5.4], [9.89, 4.05, 7.67], [6.59, 3.8, 5.57], [11.11, 1.05, 8.89], [2.74, 7.9, 9.3], [9.06, 0.8, 1.16], [6.3, 10.22, 0.66], [10.36, 6.14, 1.02], [10.87, 2.98, 0.86], [8.59, 0.18, 9.37], [5.55, 9.15, 6.3], [1.25, 0.91, 6.12], [1.22, 3.2, 9.58], [1.35, 8.24, 0.63], [6.31, 6.72, 10.05], [3.43, 1.9, 1.92], [2.64, 8.11, 6.55], [1.19, 6.97, 3.57], [4.71, 4.69, 11.09], [2.97, 10.01, 1.61], [6.67, 0.61, 6.79], [8.89, 0.06, 4.18], [4.86, 5.98, 6.17], [9.71, 11.17, 6.84], [1.18, 0.9, 0.31], [8.37, 5.56, 9.14], [6.66, 3.56, 8.18], [0.07, 7.18, 6.26], [3.35, 10.38, 4.57], [6.9, 6.09, 4.24], [8.49, 3.4, 2.72], [8.72, 8.36, 4.48], [3.86, 3.89, 5.27], [4.95, 1.44, 4.53], [4.32, 7.85, 0.54], [1.84, 5.53, 8.03], [6.77, 7.92, 2.14], [0.38, 9.77, 4.76], [9.25, 8.77, 8.05], [6.36, 2.54, 10.72], [1.89, 4.92, 11.17], [3.44, 3.02, 7.92]]}}, "density": {"method": "The volume that VASP's r²SCAN+rVV10 gave after the learned potential's quench.", "known_error": "It was 4% from the measured density (root mean square) in 45 oxide glasses and dense films.", "g_per_cm3": 7.99}, "thermal_conductivity": {"method": "Calculated by the harmonic theory of Allen and Feldman, in r²SCAN+rVV10 without spin, by our plane-wave PAW DFT code. That relaxed the cell's atoms again at its volume, to 0.003 eV/Å, and found its force constants by perturbation theory, at 500 eV and Γ. They were interpolated to 4×4×4 wavevectors, with the long-ranged forces of the Born charges. A mode's diffusivity sums its couplings to the others by the heat flux, and we gave that sum's delta function a Gaussian's standard deviation of 0.95 meV, which is four spacings of the lower half of the modes. The modes have Bose–Einstein statistics, and the structure is frozen at every temperature. Anharmonicity, the long free paths of sound waves, any electrons' heat and a film's interfaces are left out.", "known_error": "It usually reads low, and it failed its check on films. For about 55 bulk oxide glasses at room temperature, it gave a median 0.8 of the measured value, and 0.65 to 1.1 for eight in ten. About a quarter of those were measured as diffusivities, which we multiplied by our own heat capacities. For 19 oxide and nitride films the median was 0.8 too, but that range was 0.5 to 1.6, and it predicted the changes between one laboratory's films no better than assuming none. In–Zn and In–Ga–Zn oxides read 0.45 to 0.75, and no oxide of Hf or Zr could be checked. Other temperatures are nearly unchecked, and the cold values can be much lower still, as Si₃N₄'s was at 100 K.", "at_300_k_w_per_m_k": 0.794, "along_x_y_and_z_at_300_k_w_per_m_k": [0.821, 0.751, 0.811], "by_temperature_w_per_m_k": {"100 K": 0.431, "150 K": 0.576, "200 K": 0.678, "250 K": 0.747, "300 K": 0.794, "400 K": 0.851, "500 K": 0.882, "600 K": 0.899}}, "dielectric_response": {"method": "Perturbation theory in r²SCAN+rVV10 by our DFT code, on a shifted 2×2×2 mesh, with the ions' part from the harmonic modes at Γ. One soft mode can dominate that part in a cell.", "known_error": "These weren't themselves checked against measurements. In 356 oxide cells both constants were a median 2% above those of a method in VASP, whose static constant erred by about 25% against measured oxides. That one was 1.6 to 1.8 times too high for five of nine films with much La or Zr, and only 0.4 to 0.6 of the four highest measured constants, those of Nb₂O₅, SrTa₂O₆, LaLuO₃ and a bismuth borate.", "electronic_dielectric_constant": 4.41, "static_dielectric_constant": 27.7, "mean_born_charges_e": {"Hf": 4.86, "La": 4.24, "O": -2.6}}, "notes_on_the_results": {"remarks": ["1 of the 6 melts showed Bragg peaks at first, and ended amorphous only when cooled again, faster."]}, "run_times": ["r²SCAN+rVV10 relaxation, perturbation theory with a field and Allen–Feldman sums in our DFT code (99 atoms): 557 s on 16 vCPUs (AMD EPYC)."]}